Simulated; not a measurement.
{"property": "XPS core-level shifts at a defect", "host": "monoclinic ZrO₂", "formula": "ZrO2", "space_group": "P2_1/c", "defect": "Al on a site of Zr next to Y on a site of Zr", "symbol": "Al_Zr–Y_Zr(-2)", "charge": -2, "series": ["Core-level shifts of Al in monoclinic ZrO₂", "Core-level shifts of Y in monoclinic ZrO₂", "Core-level shifts of the host's atoms around a guest on a site of Zr next to Y on a site of Zr in monoclinic ZrO₂"], "method": "Every value is calculated by DFT, and not measured, in the plane-wave PAW program VASP 6.6.1. The cell has 144 sites, on a lattice from r²SCAN in our DFT code, with one mean-value k-point, a cutoff of 410 eV and the PAW files Al_GW, O, Y_sv and Zr_sv. The start is the lowest state of this charge in an earlier search of many sites, shapes and spins, in r²SCAN and HSE06. Its relaxation is in the meta-GGA r²SCAN, as a closed shell. That state's bonds, charges and core levels are used to choose at most three atoms, within 5.5 Å of the defect. On that structure, r²SCAN, the screened hybrid HSE06 and the GGA PBEsol give each one's binding energy as the difference of two total energies (ΔSCF), without and with a whole core hole. Its electron leaves the cell, the valence electrons relax, and the atoms and the other core electrons are held. The hole has no spin, and there is no spin–orbit coupling. Such an energy holds a constant of the PAW file, so only its shift is given, from a reference in the same supercell. Our own code aligns each cell with the perfect one by its far atoms' core levels, and takes out the potential of a charged defect's images, as Kumagai and Oba's point charges (Phys. Rev. B 89, 195205) in the crystal's calculated static permittivity. Bader charges are from critic2, with the smooth valence density summed in the whole density's basins, so they can differ from all-electron ones. The warm-ups start from neutral atoms' density, which in a charged cell draws a harmless warning from VASP's mixer (BRMIX).", "definitions": "A positive shift is to a higher binding energy. It's that between two peaks of one sample, with one Fermi level, in the limit of few defects. A defect that moves the Fermi level also moves all the peaks together, which isn't counted. A charged defect's own potential is counted, with no screening by free carriers or by a nearby defect of the other sign. The initial-state part is from the Kohn–Sham core level in the ground state, and the screening part is the rest, which is negative where the electrons screen the hole better than at the reference. The final state is the one that an SCF with a closed shell reached, and there are no satellites, widths or intensities. Few atoms lie beside a dilute defect, so a shift doesn't show that its peak could be seen. A small v is a vacancy.", "lab_check": "This method missed its lab check, whose mark was a mean miss of 25%. On 36 shifts of a host's atom with one or two known bonds changed, r²SCAN's mean miss was 0.63 eV, or 56% of the measured shifts' mean size (59% in HSE06 and 52% in PBEsol). Of the 34 that were measured at 0.3 eV or more, it gave 33 the right sign and 1 almost no shift, but it gave the smaller shift of Si–H in silicon the wrong sign. All are lines of O, C, Si, Ge or As, so no metal's line was checked, and none was measured at a lone defect in a bulk crystal. They are of the same bond at a surface, at an interface or in a film, where its strain, screening and charge differ. Our shift was too large in 13 of the 14 where our defect was charged (mostly O–H), and too small in 15 of the 22 where it was neutral. On 6 shifts between two forms of a guest, mostly in heavily doped or implanted samples, r²SCAN's mean miss was 2.55 eV (89%), with every sign right. Most of that miss is from two shifts in SiO₂ between forms of opposite charge, which it made about 2.5 times too large.", "known_error": "In our tests in r²SCAN, a cell about twice as large moved 35 shifts at 16 charged defects by a mean 0.02 eV (1.5% of their mean size) and at most 0.08, and 12 shifts at 6 neutral ones by a mean 0.04 eV (6%) and at most 0.15, at a deep defect in silicon. A cutoff of 600 eV with harder PAW files for the light elements moved 20 shifts by a mean 0.01 eV (0.7%). Like atoms' core levels in the perfect cells differ by up to 0.04 eV, and mostly by under 0.01, so a shift of under 0.1 eV means little. Searching 61 defects again, with three times the random moves, found a lower state at 7 of their 183 stable charges (4%).", "notes": ["In our tests on a few gas molecules, the frozen core of this PAW file for Al put two Al 2p shifts a mean 0.15 eV (12%) off all-electron ΔSCF's in PySCF."], "lines": [{"line": "Al 2p", "atom": "Al1", "which": "the defect's own Al", "neighbours_in_r²SCAN": "6 O at 1.87 to 2.11 Å", "Bader_charge_in_r²SCAN_e": 2.52, "against": "the line of Al_Zr(-1) in the same crystal", "shift_eV": {"r²SCAN": -0.33, "HSE06": -0.35, "PBEsol": -0.32}, "agreement_between_methods": "The three methods agree on the sign. They span 0.03 eV, or 9% of their mean size.", "parts_in_r²SCAN_eV": {"initial_state": -0.35, "screening": 0.02}, "alignment_and_images_included_in_r²SCAN_eV": -0.19, "reference_sites_in_r²SCAN": [{"neighbours": "6 O at 1.86 to 2.14 Å", "Bader_charge_e": 2.52}]}, {"line": "Y 3d", "atom": "Y2", "which": "the defect's own Y", "neighbours_in_r²SCAN": "7 O at 2.17 to 2.43 Å", "Bader_charge_in_r²SCAN_e": 2.23, "against": "the line of Y_Zr(-1) in the same crystal", "shift_eV": {"r²SCAN": 0.09, "HSE06": 0.1, "PBEsol": 0.08}, "agreement_between_methods": "The three methods agree that it's within 0.1 eV of zero. They span 0.02 eV.", "parts_in_r²SCAN_eV": {"initial_state": 0.1, "screening": -0.01}, "alignment_and_images_included_in_r²SCAN_eV": -0.23, "reference_sites_in_r²SCAN": [{"neighbours": "7 O at 2.17 to 2.36 Å", "Bader_charge_e": 2.23}]}, {"line": "O 1s", "atom": "O3", "which": "the O whose bonds the defect changes most, or one of several such, which is on or near a site of its own, 1.9 Å from the nearest part of the defect", "neighbours_in_r²SCAN": "1 Al at 1.87 Å, 1 Zr at 2.08 Å and 1 Y at 2.25 Å", "Bader_charge_in_r²SCAN_e": -1.45, "against": "the line of O on the same kind of site in the perfect crystal", "shift_eV": {"r²SCAN": -0.82, "HSE06": -0.88, "PBEsol": -0.8}, "shift_from_the_mean_line_of_all_its_sites_eV": {"r²SCAN": -1.05, "HSE06": -1.13, "PBEsol": -1.03}, "agreement_between_methods": "The three methods agree on the sign. They span 0.08 eV, or 10% of their mean size.", "parts_in_r²SCAN_eV": {"initial_state": -1.04, "screening": 0.22}, "alignment_and_images_included_in_r²SCAN_eV": -0.45, "reference_sites_in_r²SCAN": [{"share": 0.5, "neighbours": "4 Zr at 2.15 to 2.27 Å", "Bader_charge_e": -1.36, "shift_from_the_mean_eV": 0.22}, {"is_this_atom's": true, "share": 0.5, "neighbours": "3 Zr at 2.05 to 2.16 Å", "Bader_charge_e": -1.3, "shift_from_the_mean_eV": -0.22}]}], "structure_in_r²SCAN": {"shape": "One Al lies on a 7-fold site of Zr, with 6 O at 1.87 to 2.11 Å. One Y lies on a 7-fold site of Zr, with 7 O at 2.17 to 2.43 Å. Those two atoms are 3.77 Å apart.", "largest_force_eV_per_Å": 0.03, "triplet_above_the_closed_shell_at_this_structure_and_k_point_eV": 4.18, "nearest_and_most_shifted_atoms": {"columns": "atom, x, y and z (Å from the defect's middle), Bader charge (e), and initial-state shift (eV; Al 2p, O 1s, Y 3d and Zr 3d) from its own site in the perfect crystal, or for one of the defect's own atoms from its reference", "rows": ["Al1 1.335 1.301 -0.290 +2.52 -0.35", "Y2 -1.334 -1.301 0.290 +2.23 +0.10", "O3 0.538 -0.102 0.648 -1.45 -1.04", "O4 -0.221 2.323 -0.440 -1.40 -0.56", "O5 0.672 0.551 -1.968 -1.38 -0.48", "O6 2.111 2.457 1.197 -1.43 -0.58", "O7 2.931 0.165 -0.988 -1.43 -0.62", "O8 2.478 2.728 -1.333 -1.40 -0.40", "O9 -0.220 -3.007 -0.464 -1.32 -0.66", "O10 -2.195 0.157 -1.167 -1.37 -0.49", "O11 -0.608 -2.106 2.257 -1.32 -0.57", "O12 -2.613 0.206 1.559 -1.36 -0.37", "O13 -3.057 -2.552 1.346 -1.37 -0.55", "O14 -2.623 -2.500 -1.382 -1.37 -0.50", "O15 2.862 -0.077 1.778 -1.30 -1.06", "Zr16 -1.040 1.634 -2.318 +2.65 -0.40", "Zr17 1.067 -0.908 2.492 +2.64 -0.66"]}, "references": {"Al_Zr(-1)": "One Al lies on a 7-fold site of Zr, with 6 O at 1.86 to 2.14 Å.", "Y_Zr(-1)": "One Y lies on a 7-fold site of Zr, with 7 O at 2.17 to 2.36 Å."}, "primitive_cell_Å": ["5.1534 0.0000 -0.0098", "0.0000 5.2249 0.0000", "-0.8617 0.0000 5.2606"], "supercell_matrix": [[-1, -2, -1], [1, -2, 1], [-2, 1, 1]], "nearest_image_Å": 12.5}, "run_times": ["r²SCAN relaxation in VASP, with core levels and a triplet's single point, 3 runs (144 atoms): 822 to 1,028 s each on 16 vCPUs (AMD EPYC, Intel Xeon).", "r²SCAN relaxation of the perfect cell in VASP, with core levels and Bader charges (144 atoms): 405 s on 16 vCPUs (AMD EPYC).", "r²SCAN single point in VASP, and its Bader charges in critic2, 4 runs (144 atoms): 170 to 312 s each on 16 vCPUs (AMD EPYC).", "r²SCAN single points without a core hole and with each, in VASP, from a semilocal warm-up, 4 runs (144 atoms): 380 to 1,342 s each on 16 vCPUs (AMD EPYC).", "HSE06 single point without a core hole, in VASP, from a semilocal warm-up, 4 runs (144 atoms): 1,072 to 1,567 s each on 16 vCPUs (AMD EPYC, Intel Xeon).", "HSE06 single point with a core hole, in VASP, from a semilocal warm-up, 7 runs (144 atoms): 1,070 to 1,536 s each on 16 vCPUs (AMD EPYC, Intel Xeon).", "PBEsol single points without a core hole and with each, in VASP, from a semilocal warm-up, 4 runs (144 atoms): 235 to 879 s each on 16 vCPUs (AMD EPYC).", "PBEsol single point without a core hole, in VASP, from a semilocal warm-up (144 atoms): 140 s on 16 vCPUs (AMD EPYC)."]}